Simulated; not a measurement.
{"formula": "Ca2PdGa", "space_group": "R3m", "property": "electric field gradients and quadrupole couplings", "method": {"name": "r²SCAN+rVV10", "program": "our DFT code", "known_error": "In our tests on 74 crystals, 83 quadrupole couplings of various elements lay typically 10% from the measured ones, and within 25% four times in five, though small ones can be far off."}, "notes": ["The gradients are for atoms at rest. Vzz is the tensor's principal value of largest size. A coupling is the size of eQVzz/h, for the isotope's tabulated quadrupole moment Q (Stone, IAEA, INDC(NDS)-0833, 2021). A site's number counts its element's sites in the structure's order.", "The gradient at Pd is what is left of large parts that cancel. In our repeats of gradients over 0.3 × 10²¹ V/m² that passed our other checks, our DFT code's and VASP's sizes differed by over a quarter at 3 of 36 sites of Pd and 12 of 55 of Pt."], "caution": "Some of these results are doubtful; see the notes after them.", "values": {"sites": {"Ca1": {"Vzz_1e21_V_per_m2": 0.61, "asymmetry": 0.0, "isotope": "43Ca", "quadrupole_coupling_size_MHz": 0.599, "highest_NQR_line_MHz": 0.128}, "Ca2": {"Vzz_1e21_V_per_m2": 0.85, "asymmetry": 0.0, "isotope": "43Ca", "quadrupole_coupling_size_MHz": 0.838, "highest_NQR_line_MHz": 0.179}, "Pd": {"Vzz_1e21_V_per_m2": 8.48, "asymmetry": 0.0, "isotope": "105Pd", "quadrupole_coupling_size_MHz": 135, "highest_NQR_line_MHz": 40.6}, "Ga": {"Vzz_1e21_V_per_m2": 10.8, "asymmetry": 0.0, "Vzz_axis": "along c", "isotope": "69Ga", "quadrupole_coupling_size_MHz": 44.8, "highest_NQR_line_MHz": 22.4}}}, "structure": {"cell": {"a": 4.337, "c": 21.114}, "sites": [["Ca", "3a", 0, 0, 0], ["Ca", "3a", 0, 0, 0.174], ["Pd", "3a", 0, 0, 0.4195], ["Ga", "3a", 0, 0, 0.7541]], "relaxed_in": "r²SCAN+rVV10", "starting_structure": "a calculated one from the Alexandria database"}, "ground_state": {"method": "r²SCAN+rVV10", "program": "our DFT code", "energy_above_hull_meV_per_atom": 103, "magnetic_order": "none"}, "notes_on_the_results": {"notes": ["By Löwdin's projections, Ga's p orbital along the axis of Vzz holds 0.92 electrons, and the two across it 0.88 each on average. These counts move charge from anions to cations, so they compare only between sites with like neighbours, and to about 0.03 electron. In our tests an imbalance of under 0.2 electron followed the gradient poorly.", "At Ca1, Ca2 and Pd, a coarser mesh of k-points may change the gradient by up to a quarter, or by 0.04 × 10²¹ V/m² where it is small."]}, "run_times": {"this_property": ["Our DFT code, r²SCAN+rVV10 single point with electric field gradients, 2 runs (4 atoms): 16 s (4,000 k-points) and 33 s (8,788 k-points) on 16 vCPUs (Intel Xeon).", "Our DFT code, r²SCAN+rVV10 single point (4 atoms, 2,048 k-points): 51 s on 4 vCPUs (Intel Xeon).", "Together these used 16 vCPU-minutes."]}}